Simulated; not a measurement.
{"formula": "C7H14Cl2N6OS2", "space_group": "P-1", "property": "effective masses", "method": {"name": "r²SCAN+rVV10 without spin–orbit coupling or phonons, as the bare bands' conductivity masses, averaged over each edge's carriers at 300 K", "program": "The DFT code and BoltzTraP2 26.3.1", "known_error": "We have no test on crystals of molecules or on bands as narrow as its electrons', whose masses depend strongly on the functional, and whose real carriers often hop as small polarons."}, "notes": ["A carrier's mass is the harmonic mean over directions.", "The distance to the next band is the least at one k-point, among the states within 0.1 eV of the edge.", "Values are capped at 50 mₑ. A heavier mass is only rough, and the interpolation's noise can make it far too light.", "Coordinates of k are in the reciprocal axes of the conventional cell.", "The remaining notes are on the crystal's structure and ground state.", "In a crystal of molecules, the gap in r²SCAN+rVV10 was typically 35 to 45% narrower than by G₀W₀ in our tests."], "structure": {"cell": {"a": 6.641, "b": 8.841, "c": 12.843, "alpha": 104.01, "beta": 97.14, "gamma": 109.9}, "sites": [["C", "2i", -0.0028, 0.2976, 0.0458], ["C", "2i", 0.0449, 0.2923, 0.9446], ["C", "2i", 0.0648, 0.8606, 0.1399], ["C", "2i", 0.16, 0.8489, 0.9457], ["C", "2i", 0.2775, 0.0061, 0.3558], ["C", "2i", 0.2821, 0.4796, 0.3408], ["C", "2i", 0.3149, 0.6856, 0.7882], ["H", "2i", 0.0773, 0.4114, 0.1151], ["H", "2i", 0.1619, 0.4015, 0.931], ["H", "2i", 0.145, 0.1524, 0.4487], ["H", "2i", 0.1539, 0.5229, 0.3154], ["H", "2i", 0.1937, 0.6321, 0.6246], ["H", "2i", 0.2667, 0.3646, 0.2783], ["H", "2i", 0.2613, 0.4513, 0.4176], ["H", "2i", 0.3415, 0.5109, 0.6598], ["H", "2i", 0.4214, 0.2, 0.5004], ["H", "2i", 0.3947, 0.9421, 0.6152], ["H", "2i", 0.4496, 0.5418, 0.8539], ["H", "2i", 0.4404, 0.8796, 0.2706], ["H", "2i", 0.469, 0.7292, 0.9454], ["H", "2i", 0.4985, 0.6496, 0.2955], ["O", "2i", 0.4949, 0.6105, 0.361], ["N", "2i", 0.2021, 0.9998, 0.1253], ["N", "2i", 0.2534, 0.9927, 0.0277], ["N", "2i", 0.2807, 0.6038, 0.6838], ["N", "2i", 0.2834, 0.1277, 0.4395], ["N", "2i", 0.4071, 0.6451, 0.8687], ["N", "2i", 0.4516, 0.9758, 0.3369], ["S", "2i", 0.0117, 0.8716, 0.2727], ["S", "2i", 0.2322, 0.8577, 0.8182], ["Cl", "2i", 0.1025, 0.7548, 0.5122], ["Cl", "2i", 0.4655, 0.6772, 0.1386]], "relaxed_in": "r²SCAN+rVV10", "starting_structure": "a measured one from the Crystallography Open Database"}, "values": {"electron_mass_mₑ": 9.5, "electron_masses_by_direction_mₑ": {"at 14° from b": 4.1, "at 6° from a": 14, "normal to the ab plane": "over 50"}, "electron_density_of_states_mass_mₑ": 10, "effective_density_of_conduction_states_at_300_K_per_cm3": 7.9e+20, "conduction_bottom_at": "near k = (0.29, −0.67, 0.16)", "distance_to_the_next_conduction_band_eV": 0.04, "hole_mass_mₑ": 2.6, "hole_masses_by_direction_mₑ": {"at 16° from c": 0.97, "at 9° from a": 12, "at 2° from the normal to the ac plane": 43}, "hole_density_of_states_mass_mₑ": 4.9, "effective_density_of_valence_states_at_300_K_per_cm3": 2.7e+20, "valence_top_at": "zone-boundary point k = (0, 0.5, −0.5)", "distance_to_the_next_valence_band_eV": 0.02}, "ground_state": {"method": "r²SCAN+rVV10", "program": "dft", "energy_above_hull_meV_per_atom": 212, "magnetic_order": "none"}, "notes_on_the_results": {"notes": ["Electrons, whose edge lies at a point near k = (0.29, −0.67, 0.16): 4.12 mₑ at 14° from b, 14.3 at 6° from a and 440 normal to the ab plane, with a harmonic mean of 9.52. Their density-of-states mass, with all bands and valleys, is 10.0 mₑ. At the edge's own wavevector, the next band lies 0.26 eV higher. Among the states within 0.1 eV of the edge, that vertical distance falls to about 0.04 eV.", "The remaining notes are on the crystal's structure and ground state.", "Its volume ends 5% smaller than in the measured structure from which it began. The calculation leaves out thermal and zero-point expansion."]}, "run_times": {"this_property": ["r²SCAN+rVV10 single point with band energies, 6 runs (64 atoms, 18 k-points): from 6 s (bands at 1 k-point) to 2.4 min (bands at 320 k-points) on 16 vCPUs, summing to 5.5 min.", "BoltzTraP2, band interpolation and Boltzmann transport (64 atoms, 11 bands, 570 irreducible k-points): 7 s on 4 vCPUs (Intel Xeon).", "Together these used 89 vCPU-minutes."]}}